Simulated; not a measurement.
{"material": "amorphous Sn₆₆Al₂₈In₆ oxide", "family": "amorphous oxide semiconductors", "design": {"base": "Sn", "second": "Al", "second_percent": 28, "third": "In", "third_percent": 6, "fourth": null, "fourth_percent": 0}, "nominal_atomic_percent": {"Al": 9.89, "In": 2.12, "O": 64.66, "Sn": 23.32}, "method": "One cell of this glass, which learned potentials quenched from the melt and DFT then relaxed. One cell's values scatter about the glass's. Springs kept the hot anions from pairing. So fast a quench leaves more disorder than a real glass has, and the composition may really crystallise or unmix. VASP then calculated the cells in r²SCAN+rVV10 at one k-point, without spin. A cell counts as relaxed if no force is over 0.15 eV/Å. A learned potential proposes how the ions follow a strain or a field, and directions in which it slides are pinned. That can leave one cell's modulus a fifth too high. The moduli are Voigt's averages, an upper bound. Neighbours are counted within 1.32 times the cation's usual distance to its three nearest anions, and their means are over the cations. The mean bond length averages each kind of bond's median. The formation energy is from the elements' crystals and molecules, whose runs had their own cutoff and k-meshes, with no correction. The electrons' responses are plain r²SCAN's. ε∞ is from our DFT code, by perturbation theory on a 3×3×3 mesh, with the cells as VASP had relaxed them. The ions' part of κ is VASP's, with Born charges from a finite field at one k-point. The spectrum is VASP's, of independent electrons on a 3×3×3 mesh, with the empty bands raised by HSE06's shift. Tauc's line is fitted where α is 30,000 to 200,000 per cm, and no gap is given where it ends well below the cells' lowest transitions. The index is at 633 nm, from our DFT code's ε∞, with that spectrum's dispersion.", "check_against_measurements": {"summary": "Against measurements on dense films and bulk glasses of oxides and oxynitrides, this method's mean error, and its root-mean-square error in a change, were: density 1% low and 5% (45 cases); Young's modulus 18% low and 21% (29 cases); index 1% high and 3% (34 cases); dielectric constant κ 3% low and 37% (76 cases); Tauc gap 13% low and 23% (31 cases, and 1 with no value). Over amorphous materials of all sorts, they were 1% high and 2% for 50 bond lengths, and 1% high and 13% for 53 coordination numbers. No formation energy or thermal conductivity was compared. Those cases had ε∞ from VASP's finite field at one k-point, so the index and κ with our DFT code's ε∞ haven't been compared with measurements.", "properties": {"density": {"bar": "met", "least_change_taken_as_resolved": "12%"}, "Young's modulus": {"bar": "missed, with an error in a change of 21% (23% among films), against a bar of 11% and 64% for predicting no change", "least_change_taken_as_resolved": "26%"}, "refractive index": {"bar": "missed, with an error in a change of 4.1% among films, against a bar of 3.5% and 19% for predicting no change", "least_change_taken_as_resolved": "7%"}, "dielectric constant κ": {"bar": "missed, with an error in a change of 37% (45% among films), against a bar of 15% and 90% for predicting no change", "least_change_taken_as_resolved": "57%"}, "mean bond length": {"bar": "missed, with an error in a change of 2.7% among films, against a bar of 2% and 22% for predicting no change", "least_change_taken_as_resolved": "4%"}, "mean coordination number": {"bar": "missed, with an error in a change of 13% (15% among films), against a bar of 10% and 69% for predicting no change", "least_change_taken_as_resolved": "17%"}}}, "atoms_in_the_cell": {"Al": 10, "In": 2, "O": 64, "Sn": 23}, "density_g_per_cm3": 5.774, "youngs_modulus_gpa": 140.164, "mean_coordination": 5.543, "mean_bond_length_angstrom": 2.012, "formation_energy_ev_per_atom": -2.105, "static_dielectric_constant": 12.562, "refractive_index": 2.009, "tauc_gap_ev": 2.709, "bulk_modulus_gpa": 128.111, "shear_modulus_gpa": 53.187, "electronic_dielectric_constant": 3.88, "hse06_gap_between_levels_at_gamma_ev": 2.636, "failures": [], "structure_from_the_learned_potential": {"cubic_cell_side_angstrom": 10.705, "positions_angstrom": {"Al": [[7.043, 2.072, 2.282], [0.102, 6.133, 0.555], [10.372, 10.265, 6.145], [3.181, 4.616, 5.932], [0.962, 2.955, 8.861], [8.583, 4.161, 0.266], [1.355, 0.316, 9.214], [6.516, 5.042, 1.387], [4.138, 9.347, 8.906], [4.72, 1.832, 4.642]], "In": [[3.85, 5.601, 2.608], [5.562, 1.525, 7.712]], "O": [[0.298, 1.642, 9.948], [5.892, 5.766, 2.94], [2.744, 6.028, 6.92], [5.964, 1.251, 1.244], [3.703, 8.011, 9.946], [5.612, 10.308, 9.177], [1.893, 1.642, 8.086], [1.701, 6.676, 0.03], [8.687, 9.62, 9.706], [1.539, 9.921, 6.051], [8.384, 5.525, 7.861], [10.422, 5.348, 5.513], [8.601, 1.124, 1.074], [8.498, 2.926, 9.754], [6.423, 3.733, 7.556], [7.742, 1.039, 8.337], [0.603, 1.199, 2.012], [10.376, 3.427, 7.774], [3.693, 7.582, 2.113], [9.051, 7.5, 4.307], [5.412, 6.204, 6.909], [3.122, 10.648, 9.532], [3.852, 10.01, 1.39], [4.829, 4.476, 1.132], [10.651, 10.445, 8.094], [4.589, 3.662, 5.539], [6.828, 7.767, 9.516], [7.387, 7.882, 6.973], [7.999, 6.348, 1.568], [2.844, 5.393, 4.397], [8.023, 1.024, 3.497], [1.112, 7.386, 4.641], [6.466, 8.579, 4.42], [3.05, 2.218, 0.796], [7.453, 5.673, 5.025], [2.962, 1.806, 4.031], [2.096, 4.249, 9.351], [4.471, 5.385, 9.29], [5.997, 10.022, 6.637], [7.654, 3.67, 1.701], [3.934, 8.216, 4.808], [0.981, 9.544, 10.266], [1.896, 3.401, 6.124], [8.567, 10.319, 6.284], [0.351, 3.489, 3.736], [10.185, 10.017, 4.251], [9.993, 8.167, 6.978], [9.236, 9.087, 1.881], [6.525, 8.467, 1.922], [0.083, 6.491, 2.313], [5.3, 0.146, 3.923], [1.525, 7.784, 8.131], [9.763, 7.299, 10.321], [4.056, 1.116, 6.265], [10.229, 4.576, 0.229], [2.074, 4.517, 2.082], [7.096, 5.055, 10.332], [3.9, 8.585, 7.368], [6.371, 1.765, 5.763], [1.369, 9.161, 2.295], [5.969, 2.835, 3.579], [0.154, 1.335, 5.748], [8.537, 3.214, 5.86], [4.784, 2.278, 9.477]], "Sn": [[6.583, 3.854, 5.313], [10.541, 8.546, 8.91], [7.423, 9.648, 8.044], [6.432, 5.923, 8.614], [9.677, 0.317, 2.548], [9.086, 1.003, 9.888], [4.481, 0.777, 0.164], [3.791, 3.759, 10.337], [5.464, 8.041, 6.154], [0.934, 5.438, 3.787], [7.345, 7.059, 3.368], [7.086, 0.013, 4.995], [10.63, 8.314, 3.279], [2.289, 8.026, 6.148], [7.99, 8.111, 0.464], [4.802, 9.101, 2.973], [8.922, 6.648, 6.202], [10.566, 3.326, 5.712], [2.144, 1.276, 6.085], [8.365, 3.45, 7.871], [2.429, 8.568, 0.767], [2.754, 6.406, 8.95], [1.874, 2.548, 2.508]]}}, "structure_relaxed_by_dft": {"cubic_cell_side_angstrom": 10.695, "positions_angstrom": {"Al": [[7.045, 2.063, 2.271], [0.095, 6.13, 0.562], [10.362, 10.254, 6.148], [3.179, 4.611, 5.928], [0.964, 2.951, 8.848], [8.574, 4.158, 0.264], [1.361, 0.314, 9.205], [6.505, 5.038, 1.385], [4.151, 9.333, 8.913], [4.717, 1.832, 4.63]], "In": [[3.842, 5.597, 2.61], [5.549, 1.528, 7.696]], "O": [[0.305, 1.641, 9.936], [5.883, 5.755, 2.947], [2.737, 6.019, 6.919], [6.005, 1.202, 1.216], [3.704, 7.998, 9.947], [5.622, 10.302, 9.167], [1.898, 1.639, 8.076], [1.691, 6.675, 0.032], [8.662, 9.625, 9.706], [1.541, 9.914, 6.054], [8.379, 5.501, 7.847], [10.406, 5.341, 5.508], [8.619, 1.146, 1.079], [8.485, 2.923, 9.746], [6.404, 3.729, 7.545], [7.745, 1.055, 8.312], [0.62, 1.184, 2.02], [10.36, 3.413, 7.767], [3.686, 7.58, 2.119], [9.038, 7.504, 4.308], [5.414, 6.181, 6.879], [3.121, 10.629, 9.527], [3.839, 10.015, 1.392], [4.822, 4.48, 1.125], [10.636, 10.434, 8.091], [4.582, 3.653, 5.521], [6.815, 7.757, 9.509], [7.378, 7.865, 6.987], [7.976, 6.349, 1.567], [2.837, 5.389, 4.396], [8.02, 1.022, 3.492], [1.106, 7.375, 4.647], [6.464, 8.565, 4.421], [3.057, 2.223, 0.794], [7.457, 5.663, 5.013], [2.961, 1.806, 4.022], [2.09, 4.251, 9.339], [4.471, 5.389, 9.273], [5.985, 10.009, 6.621], [7.645, 3.667, 1.698], [3.926, 8.221, 4.807], [0.976, 9.538, 10.261], [1.893, 3.397, 6.12], [8.555, 10.3, 6.28], [0.35, 3.479, 3.731], [10.179, 10.009, 4.254], [9.986, 8.165, 6.973], [9.221, 9.082, 1.879], [6.509, 8.486, 1.923], [0.068, 6.484, 2.318], [5.294, 0.149, 3.909], [1.523, 7.784, 8.129], [9.742, 7.295, 10.321], [4.054, 1.113, 6.253], [10.222, 4.567, 0.241], [2.065, 4.52, 2.074], [7.089, 5.049, 10.321], [3.907, 8.561, 7.378], [6.368, 1.759, 5.75], [1.37, 9.15, 2.306], [5.962, 2.827, 3.559], [0.151, 1.331, 5.743], [8.525, 3.207, 5.841], [4.784, 2.28, 9.466]], "Sn": [[6.575, 3.848, 5.294], [10.526, 8.533, 8.907], [7.418, 9.649, 8.029], [6.431, 5.917, 8.596], [9.676, 0.311, 2.548], [9.081, 1.006, 9.879], [4.48, 0.784, 0.165], [3.792, 3.763, 10.315], [5.459, 8.028, 6.151], [0.928, 5.432, 3.788], [7.338, 7.051, 3.369], [7.078, 0.01, 4.983], [10.619, 8.305, 3.285], [2.288, 8.019, 6.145], [7.962, 8.118, 0.467], [4.786, 9.099, 2.973], [8.918, 6.642, 6.198], [10.551, 3.319, 5.706], [2.144, 1.274, 6.073], [8.342, 3.422, 7.855], [2.425, 8.568, 0.77], [2.747, 6.401, 8.946], [1.877, 2.549, 2.501]]}}, "run_times": ["r²SCAN response to a field in our DFT code, 4 runs (99 to 102 atoms): 26 to 41 s each on one H100."]}